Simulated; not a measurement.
{"formula": "Sc2PtAl3", "space_group": "R-3m", "property": "relaxed structure and formation energy", "method": {"name": "r²SCAN", "program": "dft", "known_error": "On alloys and other crystals with few anions or none in our tests, it missed measured formation enthalpies by 0.05 eV per atom and volumes by 1.5% on average. Its competing phases and elements may have used any of our builds. Put on one zero, their energies agreed within 0.13 meV per atom in nine of ten, but about one magnetic run in fifty ended in another state."}, "notes": ["A learned potential took the relaxation's first steps, and DFT finished it. No distortion of lower symmetry was looked for, except any that an order of spins or orbitals brings, so the crystal may be unstable against one.", "The values with spin–orbit coupling rest on a further run, with no atom moved. All the others leave it out.", "The hull is built from a list of measured and predicted phases of these elements, in the same method. Most of those were relaxed by a learned potential and then loosely by DFT, which in a few left the potential's cell as it was.", "In our tests the cohesive energies of 22 transition metals missed by 0.4 eV per atom on average, and a compound carries its elements' errors in proportion.", "The states at the Fermi level are averaged over about 0.1 eV.", "The formation energy is relative to hcp Sc (ferromagnetic in r²SCAN, unlike the real metal; the moments lower that metal by about 40 meV per Sc atom), fcc Pt and fcc Al."], "caution": "Some of these results are doubtful; see the notes after them.", "structure": {"cell": {"a": 5.311, "c": 12.735}, "sites": [["Sc", "6c", 0, 0, 0.3742], ["Pt", "3a", 0, 0, 0], ["Al", "9d", 0.5, 0, 0.5]], "relaxed_in": "r²SCAN", "before_relaxation": {"source": "a calculated one from the Alexandria database", "space_group": "R-3m", "cell": {"a": 5.337, "c": 12.764}, "sites": [["Sc", "6c", 0, 0, 0.3744], ["Pt", "3a", 0, 0, 0], ["Al", "9d", 0.5, 0, 0.5]]}}, "values": {"formation_energy_eV_per_atom": -0.876, "energy_above_hull_meV_per_atom": 18, "cohesive_energy_eV_per_atom": 4.96, "band_gap_eV": 0.0, "states_at_fermi_level_per_eV_per_atom": 0.66, "unenhanced_sommerfeld_coefficient_mJ_per_K2_per_mol_of_atoms": 1.55, "density_g_per_cm3": 5.86, "volume_Å3_per_atom": 17.28, "magnetic_order": "none", "kind_of_order_is_decided_in_this_method": false, "list_of_orders": [{"order": "parallel spins", "energy_meV_per_magnetic_atom": -0.8}, {"order": "no moments", "energy_meV_per_magnetic_atom": 0}], "formation_energy_with_spin_orbit_eV_per_atom": -0.872, "band_gap_with_spin_orbit_eV": 0.0, "states_at_fermi_level_with_spin_orbit_per_eV_per_atom": 0.66, "dimensions_of_bonding": 3, "is_polar": false, "nearest_neighbours_Å": {"Pt–Al": 2.62, "Sc–Al": 3.06}, "neighbours": {"Sc": "9 Al (3 at 3.06 and 6 at 3.10 Å), 3 Pt at 3.11 Å and 4 Sc (1 at 3.20 and 3 at 3.24 Å)", "Pt": "6 Al at 2.62 Å and 6 Sc at 3.11 Å [icosahedron]", "Al": "2 Pt at 2.62 Å, 4 Al at 2.66 Å and 6 Sc (2 at 3.06 and 4 at 3.10 Å) [icosahedron]"}, "lowest_mixture_of_other_formulas": [{"formula": "ScAl2", "space_group": "Fd-3m", "share_of_atoms": 0.5, "formation_energy_eV_per_atom": -0.53, "structure_is_from": "the Materials Project"}, {"formula": "ScPtAl", "space_group": "Pnma", "share_of_atoms": 0.5, "formation_energy_eV_per_atom": -1.232, "structure_is_by_analogy": true}], "energy_above_that_mixture_meV_per_atom": 6}, "notes_on_the_results": {"notes": ["The crystal lies 18 meV per atom above another structure of this formula, one from OQMD in space group P6_3/mmc. That structure has a formation energy of −0.894 eV per atom and 17.3 Å³ per atom, and is listed with 12 atoms in its primitive cell. On its own mesh of k-points, that structure's gap is zero in r²SCAN.", "The magnetic order is undecided, since the lowest states are too close to rank with confidence. One of them has a net moment of 0.4 μB per formula unit, and the values are for another.", "This is the lowest state found from eight collinear starts. The list's distances and energies, per Sc, are from rougher runs with fewer k-points, on the structure relaxed from parallel spins. The differences below zero are too small for those runs to tell, and the lowest had no final run."]}, "run_times": {"relaxation_and_ground_state": ["The learned potential PET-MAD, first guess at the structure, which DFT may not use (6 atoms): 13 s on 4 vCPUs (AMD EPYC).", "r²SCAN single point, 10 runs: from 9 s (6 atoms, 7×7×7 k-mesh, light settings) to 74 s (12 atoms, 200 k-points, spin-polarised, light settings) on 4 vCPUs (Intel Xeon), summing to 4.4 min.", "r²SCAN single point, 2 runs (12 atoms, 200 k-points, spin-polarised, light settings): 9 to 17 s each on 16 vCPUs (Intel Xeon).", "r²SCAN relaxation, 3 runs (6 atoms): from 10 s to 24 s (both of those: 7×7×7 k-mesh, spin-polarised, 5 steps) on 16 vCPUs (Intel Xeon), summing to 51 s.", "r²SCAN single point with band energies (6 atoms, 432 k-points, bands at 247 k-points): 26 s on 4 vCPUs (Intel Xeon).", "r²SCAN single point with density of states (6 atoms, 6×6×6 k-mesh, 12×12×12 k-mesh for the density of states): 19 s on 4 vCPUs (Intel Xeon).", "r²SCAN+SOC single point with density of states (6 atoms, 6×6×6 k-mesh, 12×12×12 k-mesh for the density of states): 15 s on 16 vCPUs (Intel Xeon).", "Together these used 46 vCPU-minutes."]}}